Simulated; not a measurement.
{"formula": "KPuO(AsO4)", "space_group": "C2/c", "property": "magnetic ground state among collinear orders", "method": {"name": "r²SCAN+U (U = 1 eV on Pu)", "program": "dft", "known_error": "Our tests don't give its error for the magnetic order of a compound of Np or Pu, and it can choose the wrong order, or give one to a crystal that really has none."}, "notes": ["The moments are spins alone, and a site's is that within a sphere whose radius is about 0.4 of its atom's shortest bond.", "A label such as O1 counts that element's sites, in the structure's order.", "The values with spin–orbit coupling rest on a further run, with no atom moved and the spins started along c. All the others leave it out. A small change in an actinide's spin doesn't show that the coupling matters little.", "The moments on plutonium are the spins alone, without the orbital moment, which opposes the spin and is usually as large or larger. The real moments on plutonium, and their order, may be quite different, or they may vanish."], "caution": "Some of these results are doubtful; see the notes after them.", "values": {"magnetic_order": "ferromagnetic", "kind_of_order_is_decided_in_this_method": false, "net_moment_μB_per_formula_unit": 4.0, "magnetisation_T": 0.36, "site_moments_μB": {"Pu": 3.47, "O1": -0.1}, "with_spin_orbit": {"sizes_of_spin_moments_μB": {"Pu": 3.3}, "net_spin_moment_μB_per_formula_unit": 3.85}, "without_it_on_the_same_k_points": {"sizes_of_spin_moments_μB": {"Pu": 3.47}, "net_spin_moment_μB_per_formula_unit": 4.0}, "list_of_orders": [{"order": "parallel spins", "energy_meV_per_magnetic_atom": 0}, {"order": "spins opposed in none of the Pu–Pu pairs at 3.95 Å, half at 6.15 Å and half at 6.41 Å", "energy_meV_per_magnetic_atom": 0.2}, {"order": "spins opposed in none of the Pu–Pu pairs at 3.95 Å, all at 6.15 Å and all at 6.41 Å", "energy_meV_per_magnetic_atom": 0.3}, {"order": "spins opposed in half of the Pu–Pu pairs at 3.95 Å, half at 6.15 Å and none at 6.41 Å", "energy_meV_per_magnetic_atom": 7.7}, {"order": "spins opposed in all of the Pu–Pu pairs at 3.95 Å, half at 6.15 Å and half at 6.41 Å", "energy_meV_per_magnetic_atom": 13.2}]}, "structure": {"cell": {"a": 7.413, "b": 9.818, "c": 7.895, "beta": 115.01}, "sites": [["K", "4e", 0, 0.3341, 0.25], ["Pu", "4a", 0, 0, 0], ["As", "4e", 0, 0.6845, 0.25], ["O", "4e", 0, 0.0691, 0.25], ["O", "8f", 0.0913, 0.2163, 0.6281], ["O", "8f", 0.1783, 0.4193, 0.9]], "relaxed_in": "r²SCAN+U (U = 1 eV on Pu)", "starting_structure": "a calculated one from the Alexandria database"}, "ground_state": {"method": "r²SCAN+U", "program": "dft", "energy_above_hull_meV_per_atom": 14}, "notes_on_the_results": {"notes": ["By their coarse meshes of k-points, the list's energies can be several meV off.", "The magnetic order is undecided, since the lowest states are too close to rank with confidence. One of them has opposed spins and no net moment, and the values are for another. The pairs that O bridges at over 140° are Pu–O–Pu at 3.95 Å (142°).", "This is the lowest state found from ten collinear starts. The list's distances and energies, per Pu, are from rougher runs with fewer k-points, on the structure relaxed from parallel spins. With the full k-points, and relaxed only where that promised a gain, the best other state lies 0.1 meV per Pu higher. The list leaves out further states, from +7.8 up.", "The electrons with a U may settle in several states, and this is the lowest that a search found in this cell."]}}